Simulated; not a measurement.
{"material": "amorphous Al₉₄Mg₆ oxynitride with 50% N", "nominal_atomic_percent": {"Al": 43.2, "Mg": 2.76, "N": 27.02, "O": 27.02}, "how_its_cells_were_made": "The learned potential PET-MAD-S 1.6 cooled 6 melts of about 99 atoms (starting temperature 3300 to 3900 K) at 73 to 250 K/ps, with its pressure corrected to DFT's, to 45% of their starting temperature, and then to 300 K in a few ps. VASP, in r²SCAN+rVV10 without spin, then relaxed each glass's atoms and volume at 0 K. Springs kept the hot anions from pairing. So fast a quench leaves more disorder than a real glass has, and the composition may really crystallise or unmix.", "cell": "Number 3 of 6. One cell's values scatter about the glass's.", "atoms_in_the_cell": {"Al": 43, "Mg": 3, "N": 27, "O": 27}, "structure": {"method": "A learned potential's quench, last relaxed in r²SCAN+rVV10 by our DFT code.", "cubic_cell_side_angstrom": 10.358, "positions_angstrom": {"Al": [[1.04, 3.91, 5.42], [7.23, 8.77, 1.08], [9.14, 0.46, 4.18], [4.4, 7.99, 9.75], [6.44, 9.22, 4.19], [7.52, 1.67, 8.95], [5.68, 4.7, 4.62], [4.65, 5.62, 1.68], [0.46, 5.87, 3.3], [3.24, 6.5, 4.41], [9.05, 3.34, 10.25], [4.15, 2.65, 0.15], [7.05, 1.56, 1.51], [3.82, 9.51, 5.28], [3.24, 5.15, 9.8], [0.97, 0.25, 6.32], [9.49, 2.98, 2.98], [9.01, 7.85, 3.29], [8.8, 5.24, 4.96], [5.09, 7.1, 6.61], [2.77, 3.96, 2.88], [6.72, 8.93, 7.34], [5.04, 1.82, 7.53], [9.73, 6.7, 0.39], [3.27, 0.13, 8.28], [6.72, 6.27, 2.92], [7.12, 4.34, 7.25], [9.74, 7.56, 6.47], [1.02, 8.7, 4.32], [2.14, 2.86, 8.06], [0.35, 0.9, 9.14], [1.73, 1.27, 3.95], [8.73, 9.03, 8.87], [2.32, 7.51, 1.64], [1.55, 9.21, 10.19], [0.92, 3.98, 0.59], [10.17, 5.06, 7.97], [3.45, 3.17, 5.4], [6.46, 4.42, 10.23], [4.46, 4.62, 7.74], [4.68, 1.62, 3.27], [7.31, 6.94, 8.82], [4.47, 9.91, 1.75]], "Mg": [[7.95, 1.07, 6.48], [9.96, 0.57, 1.66], [2.22, 7.47, 7.47]], "N": [[3.6, 6.61, 0.56], [9.6, 6.89, 4.76], [7.49, 10.33, 8.26], [2.93, 8.86, 8.98], [1.67, 1.05, 7.88], [2.66, 4.67, 4.65], [9.98, 4.99, 9.85], [3.75, 3.07, 7.14], [10.04, 2.86, 1.27], [7.2, 8.08, 2.87], [1.82, 7.22, 3.4], [8.26, 7.85, 7.49], [8.25, 7.77, 10.23], [7.33, 4.95, 4.0], [10.16, 4.26, 4.16], [4.84, 6.03, 3.47], [4.83, 10.09, 3.69], [2.31, 3.45, 9.87], [9.94, 9.39, 3.28], [4.84, 4.18, 9.53], [5.13, 1.39, 1.49], [5.64, 7.67, 8.35], [6.76, 2.53, 7.44], [2.13, 10.14, 4.82], [7.3, 2.8, 0.11], [5.64, 5.26, 6.45], [3.52, 7.68, 5.82]], "O": [[0.01, 9.52, 8.96], [6.05, 8.42, 5.76], [5.46, 8.86, 0.68], [7.57, 10.35, 4.89], [9.35, 2.04, 8.98], [8.06, 1.86, 3.02], [7.92, 0.07, 1.02], [3.21, 5.81, 8.15], [8.77, 4.77, 6.73], [9.77, 0.95, 5.84], [4.05, 3.96, 1.67], [4.38, 0.23, 6.79], [1.85, 2.33, 5.36], [1.04, 0.49, 0.36], [6.39, 5.6, 1.23], [9.54, 6.48, 2.15], [0.45, 6.58, 7.48], [4.98, 2.95, 4.48], [0.58, 8.83, 6.19], [2.87, 9.2, 1.41], [0.92, 3.9, 7.21], [2.92, 2.15, 3.04], [1.52, 4.88, 2.02], [4.32, 1.33, 9.14], [0.12, 1.52, 3.42], [7.31, 5.17, 8.86], [0.91, 7.66, 0.5]]}}, "density": {"method": "The volume that VASP's r²SCAN+rVV10 gave after the learned potential's quench.", "known_error": "It was 4% from the measured density (root mean square) in 45 oxide glasses and dense films.", "g_per_cm3": 3.05}, "thermal_conductivity": {"method": "Calculated by the harmonic theory of Allen and Feldman, in r²SCAN+rVV10 without spin, by our plane-wave PAW DFT code. That relaxed the cell's atoms again at its volume, to 0.003 eV/Å, and found its force constants by perturbation theory, at 500 eV and Γ. They were interpolated to 4×4×4 wavevectors, with the long-ranged forces of the Born charges. A mode's diffusivity sums its couplings to the others by the heat flux, and we gave that sum's delta function a Gaussian's standard deviation of 1.6 meV, which is four spacings of the lower half of the modes. The modes have Bose–Einstein statistics, and the structure is frozen at every temperature. Anharmonicity, the long free paths of sound waves, any electrons' heat and a film's interfaces are left out.", "known_error": "It usually reads low, and it failed its check on films. For about 55 bulk oxide glasses at room temperature, it gave a median 0.8 of the measured value, and 0.65 to 1.1 for eight in ten. About a quarter of those were measured as diffusivities, which we multiplied by our own heat capacities. For 19 oxide and nitride films the median was 0.8 too, but that range was 0.5 to 1.6, and it predicted the changes between one laboratory's films no better than assuming none. In–Zn and In–Ga–Zn oxides read 0.45 to 0.75, and no oxide of Hf or Zr could be checked. Other temperatures are nearly unchecked, and the cold values can be much lower still, as Si₃N₄'s was at 100 K.", "cautions": ["Some of these results are doubtful; see the notes after them."], "at_300_k_w_per_m_k": 1.45, "along_x_y_and_z_at_300_k_w_per_m_k": [1.45, 1.43, 1.47], "by_temperature_w_per_m_k": {"100 K": 0.541, "150 K": 0.871, "200 K": 1.12, "250 K": 1.31, "300 K": 1.45, "400 K": 1.63, "500 K": 1.73, "600 K": 1.79}, "notes_on_the_results": {"cautions": ["In this cell, halving or doubling the Gaussian changes the value at 100 K by 16%."]}}, "dielectric_response": {"method": "Perturbation theory in r²SCAN+rVV10 by our DFT code, on a shifted 2×2×2 mesh, with the ions' part from the harmonic modes at Γ. One soft mode can dominate that part in a cell.", "known_error": "These weren't themselves checked against measurements. In 356 oxide cells both constants were a median 2% above those of a method in VASP, whose static constant erred by about 25% against measured oxides. That one was 1.6 to 1.8 times too high for five of nine films with much La or Zr, and only 0.4 to 0.6 of the four highest measured constants, those of Nb₂O₅, SrTa₂O₆, LaLuO₃ and a bismuth borate.", "electronic_dielectric_constant": 3.54, "static_dielectric_constant": 8.33, "mean_born_charges_e": {"Al": 2.6, "Mg": 2.02, "N": -2.32, "O": -2.05}}, "notes_on_the_results": {"remarks": ["1 of the 6 melts showed Bragg peaks at first, and ended amorphous only when cooled again, faster."]}, "run_times": ["r²SCAN+rVV10 relaxation, perturbation theory with a field and Allen–Feldman sums in our DFT code (100 atoms): 295 s on 16 vCPUs (AMD EPYC)."]}